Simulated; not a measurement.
{"formula": "C13H11CuN3O6", "space_group": "P-1", "property": "magnetic ground state among collinear orders", "method": {"name": "r²SCAN+rVV10", "program": "dft", "known_error": "On insulators without a U in our tests, it told rightly whether a magnet has a net moment or is an antiferromagnet in 124 of 135, missed measured ordered moments by 0.4 μB on average, and gave an order to 9 of 22 that really have none. Its competing phases and elements may have used any of our builds. Put on one zero, their energies agreed within 0.13 meV per atom in nine of ten, but about one magnetic run in fifty ended in another state."}, "notes": ["The moments are spins alone, and a site's is that within a sphere whose radius is about 0.4 of its atom's shortest bond.", "A label such as O1 counts that element's sites, in the structure's order.", "r²SCAN binds monovalent Cu in oxides too weakly against divalent Cu and the metal, by about 0.1 eV for each Cu atom in our test against measurement. So it makes Cu₂O unstable against CuO and Cu, though the real one is stable.", "Without a U, the gap in r²SCAN+rVV10 of a compound with moments on an open d shell can be several times too narrow."], "caution": "Some of these results are doubtful; see the notes after them.", "values": {"magnetic_order": "ferromagnetic", "kind_of_order_is_decided_in_this_method": false, "net_moment_μB_per_formula_unit": 1.0, "magnetisation_T": 0.037, "site_moments_μB": {"Cu": 0.65, "O1": 0.05, "O2": 0.07, "N1": 0.06, "N2": 0.04}, "list_of_orders": [{"order": "spins opposed in all of the Cu–Cu pairs at 6.68 Å, none at 6.83 Å and none at 7.04 Å", "energy_meV_per_magnetic_atom": -0.1}, {"order": "spins opposed in all of the Cu–Cu pairs at 6.68 Å, none at 6.83 Å and all at 7.04 Å", "energy_meV_per_magnetic_atom": -0.1}, {"order": "spins opposed in none of the Cu–Cu pairs at 6.68 Å, all at 6.83 Å and none at 7.04 Å", "energy_meV_per_magnetic_atom": -0.1}, {"order": "spins opposed in all of the Cu–Cu pairs at 6.68 Å, all at 6.83 Å and none at 7.04 Å", "energy_meV_per_magnetic_atom": -0.1}, {"order": "parallel spins", "energy_meV_per_magnetic_atom": 0}]}, "structure": {"cell": {"a": 6.682, "b": 7.038, "c": 14.858, "alpha": 75.37, "beta": 87.21, "gamma": 68.87}, "sites": [["Cu", "2i", 0.1018, 0.4321, 0.2312], ["C", "2i", -0.0017, 0.1841, 0.5932], ["C", "2i", 0.0781, 0.7053, 0.3396], ["C", "2i", 0.1492, 0.1571, 0.1151], ["C", "2i", 0.1746, 0.2097, 0.5446], ["C", "2i", 0.1798, 0.4529, 0.6301], ["C", "2i", 0.1932, 0.0784, 0.0375], ["C", "2i", 0.2498, 0.6087, 0.661], ["C", "2i", 0.2622, 0.709, 0.2776], ["C", "2i", 0.2597, 0.4337, 0.0469], ["C", "2i", 0.2659, 0.3472, 0.5618], ["C", "2i", 0.2692, 0.1862, 0.9595], ["C", "2i", 0.3042, 0.3671, 0.9659], ["C", "2i", 0.3122, 0.1206, 0.8733], ["O", "2i", 0.1564, 0.6624, 0.734], ["O", "2i", 0.2861, 0.6069, 0.2148], ["O", "2i", 0.3162, 0.9303, 0.7769], ["O", "2i", 0.3151, 0.1645, 0.3407], ["O", "2i", 0.3771, 0.806, 0.2882], ["O", "2i", 0.3825, 0.6762, 0.6177], ["N", "2i", 0.0159, 0.4206, 0.6769], ["N", "2i", 0.1808, 0.3318, 0.1204], ["N", "2i", 0.2653, 0.9652, 0.8631], ["H", "2i", 0.0779, 0.9198, 0.4193], ["H", "2i", 0.0852, 0.081, 0.1756], ["H", "2i", 0.1672, 0.9353, 0.0378], ["H", "2i", 0.2398, 0.1258, 0.4916], ["H", "2i", 0.2614, 0.8202, 0.7712], ["H", "2i", 0.2842, 0.5728, 0.0544], ["H", "2i", 0.3626, 0.0323, 0.3218], ["H", "2i", 0.3626, 0.4561, 0.9071], ["H", "2i", 0.4011, 0.3703, 0.5236], ["H", "2i", 0.3866, 0.2033, 0.8179], ["H", "2i", 0.4429, 0.197, 0.3479]], "relaxed_in": "r²SCAN+rVV10", "starting_structure": "a measured one from the Crystallography Open Database"}, "ground_state": {"method": "r²SCAN+rVV10", "program": "dft", "energy_above_hull_meV_per_atom": 256}, "notes_on_the_results": {"notes": ["By their coarse meshes of k-points, the list's energies can be several meV off.", "The lowest orders that were compared lie within 1 meV per magnetic atom of each other, so in this method the crystal would order only below about 10 K, if at all, unless other pairs of spins couple more strongly.", "The magnetic order is undecided, since the lowest states are too close to rank with confidence. One of them has opposed spins and no net moment, and the values are for another.", "No state is clearly lower than this one, of those found from 17 collinear starts. The list's distances and energies, per Cu, are from rougher runs with fewer k-points, on the structure relaxed from parallel spins. With the two compared states relaxed and with the full k-points, the lowest of them lies 0.1 meV per Cu below this state, which is too little to count. The list leaves out further states, from −0.1 up."]}}